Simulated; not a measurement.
{"formula": "NiIrCu2", "space_group": "P4mm", "property": "plasma frequency and Fermi velocity", "method": {"name": "r²SCAN", "program": "The DFT code and BoltzTraP2 26.3.1", "known_error": "In our tests on 28 metals, its plasma frequencies missed the measured ones by 13% in the median and were mostly too high, most of all in the magnets Fe and FeSn, at 1.7 and 2.6 times the measured."}, "notes": ["BoltzTraP2 interpolated the bands from 385 irreducible k-points. The sums over the Fermi surface are at 300 K, without spin–orbit coupling. The plasma frequency is Drude's, unscreened. All electrons are taken to have one mean free path λ, which isn't calculated. Correlations that make electrons heavier are left out.", "These are the figures of the magnetic order that is given, and can change much with that order.", "The remaining notes are on the crystal's structure and ground state.", "The magnetic orders were compared without spin–orbit coupling, which is strong on Ir, and can change which is lowest.", "r²SCAN can give a metal moments that are too large, or that the real one lacks, and can choose the wrong order."], "caution": "The crystal's structure or ground state is in some doubt; see the notes after the results.", "structure": {"cell": {"a": 2.654, "c": 6.857}, "sites": [["Ni", "1a", 0, 0, 0], ["Ir", "1b", 0.5, 0.5, 0.2491], ["Cu", "1a", 0, 0, 0.5202], ["Cu", "1b", 0.5, 0.5, 0.7606]], "relaxed_in": "r²SCAN", "starting_structure": "a calculated one from the Alexandria database"}, "values": {"plasma_frequency_eV": 5.09, "rms_fermi_velocity_1e5_m_per_s": 4.93, "resistivity_times_mean_free_path_1e-16_ohm_m2": 10.5, "lowest_plasma_frequency_eV": 4.27, "highest_plasma_frequency_eV": 5.45, "resistivity_times_mean_free_path_along_best_axis_1e-16_ohm_m2": 9.1, "resistivity_times_mean_free_path_along_worst_axis_1e-16_ohm_m2": 15.3, "spin_polarisation_of_current_percent": 55}, "ground_state": {"method": "r²SCAN", "program": "dft", "energy_above_hull_meV_per_atom": 83, "magnetic_order": "ferromagnetic", "kind_of_order_is_decided_in_this_method": false}, "notes_on_the_results": {"notes": ["The plasma frequency is 5.45 eV in the ab plane and 4.27 along c, with a root mean square of 5.09.", "The resistivity times λ is 9.10 × 10⁻¹⁶ Ω m² in the ab plane and 15.3 along c, with a harmonic mean of 10.5.", "The mean plasma frequency is 4.48 eV for the majority spin and 2.40 eV for the minority spin, which add in squares. In these sums the two spins have 0.28 and 0.21 states per eV and atom, with root-mean-square velocities of 5.76 and 3.56 × 10⁵ m/s. With one relaxation time, the current's spin polarisation is 55%, in favour of the majority spin.", "The remaining notes are on the crystal's structure and ground state.", "The magnetic order is undecided, since the lowest states are too close to rank with confidence."]}, "run_times": {"this_property": ["r²SCAN single point with band energies (4 atoms, 4,332 k-points, bands at 147 k-points, spin-polarised): 94 s on 4 vCPUs (Intel Xeon).", "r²SCAN single point with band energies, 2 runs (4 atoms, 4,332 k-points, spin-polarised): 22 s (bands at 320 k-points) and 40 s (bands at 385 k-points) on 16 vCPUs.", "BoltzTraP2, band interpolation and Boltzmann transport, 2 runs (4 atoms, 12 bands): 19 s (147 irreducible k-points) and 28 s (385 irreducible k-points) on 4 vCPUs (AMD EPYC).", "Together these used 26 vCPU-minutes."]}}